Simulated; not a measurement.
{"series": "Ions by the loss of NHtBu from MCl(NHtBu), in the gas", "what_changes": "the central atom, M", "about": "These values are gathered from the members' own records, and the series may have further members that aren't given here. A pair of members is compared in the methods that have both. The methods disagree on it if two put it in opposite orders, each by more than any stated margin, and it's otherwise too close to tell if one is within that margin. Signs are counted likewise. A percentage is null where the mean size is within the margin. Agreement between methods doesn't show that they're right.", "quantities": [{"quantity": "the threshold at 0 K of dissociative attachment, with the electron on what is lost, in eV", "methods_and_checks": ["A threshold is the least energy that an electron has to bring for the parts at rest, with no barrier or resonance calculated, and a negative one means that the step gives out energy. Single points in PySCF, in a triple-zeta basis with diffuse functions (quadruple zeta for CCSD(T)), on ωB97X-D3(BJ) structures, with a shared spin–orbit shift and, unless the value is vertical, zero-point energy. A member may never have been made. Each ion has the lowest form that any start reached. Other isomers weren't searched for, and may lie lower. Thresholds of attachment aren't checked against measurements."], "members": [{"member": "e⁻ + MgCl(NHtBu) → MgCl + NHtBu⁻", "ωB97M-V": 2.61, "PBE0-D3(BJ)": 2.48, "r²SCAN-D4": 2.42, "B2GP-PLYP-D3(BJ)": 2.55, "CCSD(T)": 2.58}, {"member": "e⁻ + AlCl(NHtBu) → AlCl + NHtBu⁻", "ωB97M-V": 1.3, "PBE0-D3(BJ)": 1.66, "r²SCAN-D4": 1.75, "B2GP-PLYP-D3(BJ)": 1.56, "CCSD(T)": 1.42}, {"member": "e⁻ + SeCl(NHtBu) → SeCl + NHtBu⁻", "ωB97M-V": 1.77, "PBE0-D3(BJ)": 1.91, "r²SCAN-D4": 1.79, "B2GP-PLYP-D3(BJ)": 1.84, "CCSD(T)": 1.77}, {"member": "e⁻ + TeCl(NHtBu) → TeCl + NHtBu⁻", "ωB97M-V": 1.48, "PBE0-D3(BJ)": 1.61, "r²SCAN-D4": 1.47, "B2GP-PLYP-D3(BJ)": 1.56, "CCSD(T)": 1.48}], "agreement": {"margin": 0.05, "all methods": {"on_each_member's_sign": {"agree": 4, "disagree": 0}, "on_each_pair's_order": {"agree": 4, "disagree": 1, "too_close_to_tell": 1}}, "PBE0-D3(BJ) against ωB97M-V": {"on_each_member's_sign": {"agree": 4, "disagree": 0}, "on_each_pair's_order": {"agree": 5, "disagree": 0, "too_close_to_tell": 1}, "mean_difference": 0.125, "mean_absolute_difference_as_percent_of_the_mean_size": 10.6, "mean_absolute_difference_in_changes_between_members_as_percent_of_their_mean_size": 35.1}, "r²SCAN-D4 against ωB97M-V": {"on_each_member's_sign": {"agree": 4, "disagree": 0}, "on_each_pair's_order": {"agree": 4, "disagree": 1, "too_close_to_tell": 1}, "mean_difference": 0.0675, "mean_absolute_difference_as_percent_of_the_mean_size": 9.4, "mean_absolute_difference_in_changes_between_members_as_percent_of_their_mean_size": 46.2}, "B2GP-PLYP-D3(BJ) against ωB97M-V": {"on_each_member's_sign": {"agree": 4, "disagree": 0}, "on_each_pair's_order": {"agree": 5, "disagree": 0, "too_close_to_tell": 1}, "mean_difference": 0.0875, "mean_absolute_difference_as_percent_of_the_mean_size": 6.6, "mean_absolute_difference_in_changes_between_members_as_percent_of_their_mean_size": 23.0}, "CCSD(T) against ωB97M-V": {"on_each_member's_sign": {"agree": 4, "disagree": 0}, "on_each_pair's_order": {"agree": 6, "disagree": 0}, "mean_difference": 0.0225, "mean_absolute_difference_as_percent_of_the_mean_size": 2.1, "mean_absolute_difference_in_changes_between_members_as_percent_of_their_mean_size": 10.7}}}, {"quantity": "the threshold at 0 K of dissociative ionisation, in eV", "methods_and_checks": ["A threshold is the least energy that an electron has to bring for the parts at rest, with no barrier or resonance calculated, and a negative one means that the step gives out energy. Single points in PySCF, in a triple-zeta basis with diffuse functions (quadruple zeta for CCSD(T)), on ωB97X-D3(BJ) structures, with a shared spin–orbit shift and, unless the value is vertical, zero-point energy. A member may never have been made. Each ion has the lowest form that any start reached. Other isomers weren't searched for, and may lie lower. The check that follows covers only the members that are marked as within it. On 16 measured thresholds of dissociative ionisation (of halomethanes, three hydrides and three carbonyls), ωB97M-V is off by a mean of 0.25 eV (2.1%), which passes the limit of 3% that was set beforehand, as do its trends."], "members": [{"member": "e⁻ + MgCl(NHtBu) → MgCl⁺ + NHtBu + 2 e⁻", "ωB97M-V": 10.97, "PBE0-D3(BJ)": 10.92, "r²SCAN-D4": 10.83, "B2GP-PLYP-D3(BJ)": 11.03, "CCSD(T)": 11.09}, {"member": "e⁻ + AlCl(NHtBu) → AlCl⁺ + NHtBu + 2 e⁻", "ωB97M-V": 11.32, "PBE0-D3(BJ)": 11.4, "r²SCAN-D4": 11.35, "B2GP-PLYP-D3(BJ)": 11.42, "CCSD(T)": 11.48}, {"member": "e⁻ + SeCl(NHtBu) → SeCl⁺ + NHtBu + 2 e⁻", "ωB97M-V": 11.84, "PBE0-D3(BJ)": 11.8, "r²SCAN-D4": 11.66, "B2GP-PLYP-D3(BJ)": 11.84, "CCSD(T)": 11.91}, {"member": "e⁻ + TeCl(NHtBu) → TeCl⁺ + NHtBu + 2 e⁻", "ωB97M-V": 11.11, "PBE0-D3(BJ)": 11.05, "r²SCAN-D4": 10.88, "B2GP-PLYP-D3(BJ)": 11.1, "CCSD(T)": 11.14}], "agreement": {"margin": 0.05, "all methods": {"on_each_member's_sign": {"agree": 4, "disagree": 0}, "on_each_pair's_order": {"agree": 5, "disagree": 0, "too_close_to_tell": 1}}, "PBE0-D3(BJ) against ωB97M-V": {"on_each_member's_sign": {"agree": 4, "disagree": 0}, "on_each_pair's_order": {"agree": 6, "disagree": 0}, "mean_difference": -0.0175, "mean_absolute_difference_as_percent_of_the_mean_size": 0.5, "mean_absolute_difference_in_changes_between_members_as_percent_of_their_mean_size": 15.2}, "r²SCAN-D4 against ωB97M-V": {"on_each_member's_sign": {"agree": 4, "disagree": 0}, "on_each_pair's_order": {"agree": 5, "disagree": 0, "too_close_to_tell": 1}, "mean_difference": -0.13, "mean_absolute_difference_as_percent_of_the_mean_size": 1.3, "mean_absolute_difference_in_changes_between_members_as_percent_of_their_mean_size": 29.1}, "B2GP-PLYP-D3(BJ) against ωB97M-V": {"on_each_member's_sign": {"agree": 4, "disagree": 0}, "on_each_pair's_order": {"agree": 6, "disagree": 0}, "mean_difference": 0.0375, "mean_absolute_difference_as_percent_of_the_mean_size": 0.4, "mean_absolute_difference_in_changes_between_members_as_percent_of_their_mean_size": 13.8}, "CCSD(T) against ωB97M-V": {"on_each_member's_sign": {"agree": 4, "disagree": 0}, "on_each_pair's_order": {"agree": 5, "disagree": 0, "too_close_to_tell": 1}, "mean_difference": 0.095, "mean_absolute_difference_as_percent_of_the_mean_size": 0.8, "mean_absolute_difference_in_changes_between_members_as_percent_of_their_mean_size": 15.6}}}, {"quantity": "the threshold at 0 K of dissociative attachment, with the electron on what remains, in eV", "methods_and_checks": ["A threshold is the least energy that an electron has to bring for the parts at rest, with no barrier or resonance calculated, and a negative one means that the step gives out energy. Single points in PySCF, in a triple-zeta basis with diffuse functions (quadruple zeta for CCSD(T)), on ωB97X-D3(BJ) structures, with a shared spin–orbit shift and, unless the value is vertical, zero-point energy. A member may never have been made. Each ion has the lowest form that any start reached. Other isomers weren't searched for, and may lie lower. Thresholds of attachment aren't checked against measurements."], "members": [{"member": "e⁻ + MgCl(NHtBu) → MgCl⁻ + NHtBu", "ωB97M-V": 1.73, "PBE0-D3(BJ)": 1.58, "r²SCAN-D4": 1.66, "B2GP-PLYP-D3(BJ)": 1.8, "CCSD(T)": 1.81}, {"member": "e⁻ + AlCl(NHtBu) → AlCl⁻ + NHtBu", "ωB97M-V": 2.02, "PBE0-D3(BJ)": 2.0, "r²SCAN-D4": 2.06, "B2GP-PLYP-D3(BJ)": 2.19, "CCSD(T)": 2.09}, {"member": "e⁻ + SeCl(NHtBu) → SeCl⁻ + NHtBu", "ωB97M-V": 0.12, "PBE0-D3(BJ)": 0.18, "r²SCAN-D4": 0.09, "B2GP-PLYP-D3(BJ)": 0.19, "CCSD(T)": 0.14}, {"member": "e⁻ + TeCl(NHtBu) → TeCl⁻ + NHtBu", "ωB97M-V": -0.08, "PBE0-D3(BJ)": -0.04, "r²SCAN-D4": -0.14, "B2GP-PLYP-D3(BJ)": 0.02, "CCSD(T)": -0.03}], "agreement": {"margin": 0.05, "all methods": {"on_each_member's_sign": {"agree": 3, "disagree": 0, "too_close_to_tell": 1}, "on_each_pair's_order": {"agree": 6, "disagree": 0}}, "PBE0-D3(BJ) against ωB97M-V": {"on_each_member's_sign": {"agree": 3, "disagree": 0, "too_close_to_tell": 1}, "on_each_pair's_order": {"agree": 6, "disagree": 0}, "mean_difference": -0.0175, "mean_absolute_difference_as_percent_of_the_mean_size": 6.8, "mean_absolute_difference_in_changes_between_members_as_percent_of_their_mean_size": 8.7}, "r²SCAN-D4 against ωB97M-V": {"on_each_member's_sign": {"agree": 4, "disagree": 0}, "on_each_pair's_order": {"agree": 6, "disagree": 0}, "mean_difference": -0.03, "mean_absolute_difference_as_percent_of_the_mean_size": 5.1, "mean_absolute_difference_in_changes_between_members_as_percent_of_their_mean_size": 4.6}, "B2GP-PLYP-D3(BJ) against ωB97M-V": {"on_each_member's_sign": {"agree": 3, "disagree": 0, "too_close_to_tell": 1}, "on_each_pair's_order": {"agree": 6, "disagree": 0}, "mean_difference": 0.103, "mean_absolute_difference_as_percent_of_the_mean_size": 10.4, "mean_absolute_difference_in_changes_between_members_as_percent_of_their_mean_size": 4.2}, "CCSD(T) against ωB97M-V": {"on_each_member's_sign": {"agree": 3, "disagree": 0, "too_close_to_tell": 1}, "on_each_pair's_order": {"agree": 6, "disagree": 0}, "mean_difference": 0.055, "mean_absolute_difference_as_percent_of_the_mean_size": 5.6, "mean_absolute_difference_in_changes_between_members_as_percent_of_their_mean_size": 2.5}}}]}